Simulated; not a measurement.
{"formula": "TmPtSb", "space_group": "F-43m", "property": "point defect", "of": {"defect": "As on Sb's site"}, "method": {"name": "r²SCAN supercell at one k-point, searched from several starting structures in PBEsol, corrected for its size, and set against HSE06's band edges", "program": "VASP 6.6.1, with our DFT code for the band edges and the permittivity, and pydefect 0.10.1 for the correction"}, "notes": ["Charges from +2 to −2 were calculated, in a supercell of 48 atoms whose images lie 11.3 Å apart. There, at one mean-value k-point, away from Γ, VASP relaxed 15 defect structures with PBEsol, and then, with r²SCAN, the best at each charge that the defect held. A relaxation stops, often at its first step in the second functional, once it is predicted to gain under 4 meV more in the first or 8 meV in the second, and that gain is counted. One that runs out of steps may have up to 50 meV left. The size correction (after Kumagai and Oba) uses a static permittivity of 16.8, from our DFT code's perturbation theory with r²SCAN. That functional gives this crystal a direct gap of only 0.29 eV, so the permittivity is a rough one, from a coarse k-mesh that avoids the points of high symmetry.", "An electron that might trap itself beside it wasn't sought. Only the nearest neighbours are listed, so longer bonds may be left out.", "The remaining notes are on the crystal's structure and ground state.", "Tm is calculated as trivalent, with its 4f electrons held in the core, so their moment and levels are left out. Its PAW file is pslibrary's, regenerated with an added f projector that was set by agreement with VASP.", "Tm's empty 4f level may really lie below the conduction band, and narrow the gap.", "The ground state's band edges weren't searched for again with spin–orbit coupling, so its gap with that may be too wide. The ground state's two gaps alone don't show whether spin–orbit coupling has inverted the bands.", "With spin–orbit coupling a gap in r²SCAN is usually too narrow, unless the bands are inverted, so it needn't be nearer the real one than the gap without.", "The ground state's values with spin–orbit coupling are our DFT code's without it, plus the changes that VASP finds in r²SCAN, since our DFT code can't add it with our PAW files that hold 4f electrons in the core."], "caution": "The crystal's structure or ground state is in some doubt; see the notes after the results.", "values": {"host_band_gap_eV": 0.61, "stable_charges": [0], "transition_levels": [], "formation_energy_with_fermi_level_at_valence_band_top_eV": {"0": 0.36}, "formation_energy_with_fermi_level_in_mid_gap_eV": 0.36, "growth_for_these_energies": {"favours_the_defect": "most", "chemical_potentials_from_elements_at_0_K_eV": {"As": -0.6, "Sb": -0.6}, "in_equilibrium_with": ["solid PtAs₂ from the Materials Project", "solid TmAs from the Materials Project", "solid TmPt₃ from the Materials Project"]}}, "structure": {"cell": {"a": 6.511}, "sites": [["Tm", "4a", 0, 0, 0], ["Pt", "4c", 0.25, 0.25, 0.25], ["Sb", "4b", 0.5, 0.5, 0.5]], "relaxed_in": "r²SCAN", "starting_structure": "a calculated one from the Materials Project"}, "ground_state": {"method": "r²SCAN", "program": "our DFT code", "energy_above_hull_meV_per_atom": 0, "magnetic_order_without_4f_moments": "none"}, "notes_on_the_results": {"notes": ["Aligned by the mean electrostatic potential, HSE06's valence-band top lies 0.14 eV below r²SCAN's, and its conduction-band bottom 0.20 eV above r²SCAN's, whose gap is 0.28 eV with the supercell's settings. These values leave out spin–orbit coupling, which narrows the ground state's gap by 0.23 eV. The 4f electrons of Tm are held in the core, so any band edge, level or trapping that they would bring is left out. Unless it is said below, a deep level stays put while those edges move, so its depth changes by that edge's shift.", "The defect is neutral at every Fermi level, with no level in the gap.", "At a charge of 0, it has 4 Pt at 2.81 Å and 6 Tm at 3.22 Å, where Sb had 4 Pt at 2.82 Å and 6 Tm at 3.26 Å.", "The remaining notes are on the crystal's structure and ground state.", "Without spin–orbit coupling, a narrow gap in r²SCAN of a compound of Sb, Te, Hg or Tl can be too wide as well as too narrow."], "on_the_method": {"known_error": "This sort of defect wasn't checked systematically, but donors' levels deeper than 0.1 eV were 0.4 eV from measured ones on average, and anion vacancies' 0.6 eV; formation energies were 0.5 eV off for Schottky and Frenkel pairs, nearly all in halides, and a like calculation of neutral oxygen vacancies was 0.8 eV off."}}, "run_times": {"this_property": ["Our DFT code, r²SCAN single point (3 atoms, 5×5×5 k-mesh): 4 s on 4 vCPUs (AMD EPYC).", "Our DFT code, HSE06 single point (3 atoms, 6×6×6 k-mesh): 12 s on 16 vCPUs (AMD EPYC).", "Our DFT code, HSE06 single point with band energies (3 atoms, 6×6×6 k-mesh, bands at 2 k-points): 25 s on 16 vCPUs (AMD EPYC).", "Our DFT code, r²SCAN single point with band energies (3 atoms, 7×7×7 k-mesh, bands at 4 k-points): 5 s on 4 vCPUs (AMD EPYC).", "Our DFT code, r²SCAN DFPT permittivity and Born charges with their ground state (3 atoms, 5×5×5 k-mesh): 31 s on 4 vCPUs (AMD EPYC).", "Our DFT code, r²SCAN DFPT Γ-point phonons with their ground state (3 atoms, 5×5×5 k-mesh): 48 s on 4 vCPUs (AMD EPYC).", "pydefect, finite-size charge corrections, 12 runs: 1 to 3 s each on 4 vCPUs (AMD EPYC), summing to 24 s.", "Its runs, timed or not, include those on the perfect crystal, and any on an element, but not those behind its hull of competing phases."]}}